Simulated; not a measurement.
{"formula": "TeO2", "space_group": "Pbca", "property": "Bader charges", "method": {"name": "r²SCAN+rVV10, with Bader's analysis of the density", "program": "our DFT code", "known_error": "In our tests on over 100 crystals, our DFT code's and VASP's mean charges of an element differed by 0.01 e in the median, and by about 0.3 e at most, in perchlorates, where our DFT code's match a calculation with all the electrons."}, "notes": ["A Bader charge is not an oxidation state: in a salt it's usually smaller, and in an alloy it also counts how the atoms share the space.", "Our own script averages the atoms' charges, and gives any maximum of the density on a bond between two like atoms of a non-metal or metalloid to those atoms.", "The values leave out spin–orbit coupling.", "The remaining notes are on the crystal's structure and ground state.", "A crystal with this formula and space group has been made, but this one began from another, predicted structure, and needn't have the same arrangement of atoms.", "The gap in r²SCAN+rVV10 is typically 20 to 30% too narrow, by our tests."], "values": {"mean_charges_e": {"Te": 2.42, "O": -1.21}, "mean_basin_volumes_Å3": {"Te": 17.8, "O": 14.0}}, "structure": {"cell": {"a": 5.21, "b": 13.784, "c": 5.105}, "sites": [["Te", "8c", 0.1869, 0.1276, 0.0755], ["O", "8c", 0.0171, 0.2076, 0.3325], ["O", "8c", 0.1375, 0.5476, 0.3272]], "relaxed_in": "r²SCAN+rVV10", "starting_structure": "a calculated one from the Alexandria database"}, "ground_state": {"method": "r²SCAN+rVV10", "program": "our DFT code", "energy_above_hull_meV_per_atom": 9, "magnetic_order": "none"}, "notes_on_the_results": {"notes": ["The remaining notes are on the crystal's structure and ground state.", "The crystal lies 9 meV per atom above another structure of this formula, a measured one (COD 1530871) in space group P4_32_12, whose strongest bonds, judged by their lengths, form a three-dimensional network."]}, "run_times": {"this_property": ["Our DFT code, r²SCAN+rVV10 single point with Bader charges (24 atoms, 100 k-points): 14 s on 16 vCPUs (AMD EPYC)."]}}